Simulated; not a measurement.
{"formula": "InAlAs2", "space_group": "R3m", "property": "effective masses", "method": {"name": "r²SCAN+rVV10 without spin–orbit coupling or phonons, as the bare bands' conductivity masses, averaged over each edge's carriers at 300 K", "program": "The DFT code and BoltzTraP2 26.3.1", "known_error": "In our tests against HSE06 with spin–orbit coupling, r²SCAN's mean masses were 8% off for the electrons of 12 semiconductors and 13% off for the holes of nine, which were mostly too light."}, "notes": ["A carrier's mass is the harmonic mean over directions.", "The distance to the next band is the least at one k-point, among the states within 0.1 eV of the edge.", "Spin–orbit coupling on its heavy atoms can change the masses markedly.", "Spin–orbit coupling splits a degenerate valence top, and can make the holes' density-of-states mass lighter."], "caution": "The crystal's structure or ground state is in some doubt; see the notes after the results.", "structure": {"cell": {"a": 4.149, "c": 20.368}, "sites": [["In", "3a", 0, 0, 0], ["Al", "3a", 0, 0, 0.4989], ["As", "3a", 0, 0, 0.1293], ["As", "3a", 0, 0, 0.6186]], "relaxed_in": "r²SCAN+rVV10", "starting_structure": "a guess, made by putting other elements into another crystal's structure, and relaxing or resizing it with learned potentials"}, "values": {"electron_mass_mₑ": 0.087, "electron_masses_by_direction_mₑ": {"in the ab plane": 0.081, "along c": 0.1}, "electron_density_of_states_mass_mₑ": 0.082, "effective_density_of_conduction_states_at_300_K_per_cm3": 5.9e+17, "conduction_bottom_at": "Γ", "distance_to_the_next_conduction_band_eV": 0.67, "hole_mass_mₑ": 0.4, "hole_masses_by_direction_mₑ": {"in the ab plane": 0.29, "along c": 1.4}, "hole_density_of_states_mass_mₑ": 1.0, "effective_density_of_valence_states_at_300_K_per_cm3": 2.7e+19, "valence_top_at": "Γ", "distance_to_the_next_valence_band_eV": 0.0}, "ground_state": {"method": "r²SCAN+rVV10", "program": "dft", "energy_above_hull_meV_per_atom": 25, "magnetic_order": "none"}, "notes_on_the_results": {"notes": ["Two bands meet at the valence top.", "The remaining notes are on the crystal's structure and ground state.", "The crystal lies 25 meV per atom above another structure of this formula, one from Alexandria in space group I-42d.", "At its size, the gap in r²SCAN+rVV10 is typically 20 to 40% too narrow, by our tests, and can be under half the real one."]}, "run_times": {"this_property": ["r²SCAN+rVV10 single point with band energies, 6 runs (4 atoms, 108 k-points): from 7 s (bands at 320 k-points) to 15 s (bands at 253 k-points) on 4 vCPUs, summing to 63 s.", "BoltzTraP2, band interpolation and Boltzmann transport (4 atoms, 4 bands, 709 irreducible k-points): 29 s on 4 vCPUs (Intel Xeon).", "Together these used 6.1 vCPU-minutes."]}}